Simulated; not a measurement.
{"title": "AlCH₃(g) → AlCH₃*, on H-covered GaN(0001)-2×2 with N adatoms", "sort": "adsorption of a growth species", "process": "epitaxy on GaN from the vapour, or its doping, pretreatment or contamination", "equation": "AlCH₃(g) → AlCH₃*", "surface": "H-covered GaN(0001)-2×2 with N adatoms: the face that ends in Ga, with one adatom over a hollow and one rest atom in each 2×2 unit. Each dangling bond bears H. In the equation, * marks a group on the surface.", "molecules": ["monomethylaluminium"], "series": [{"series": "adsorption of a growth species, as the reaction changes (crystal: GaN; face: (0001)-2×2 with N adatoms; cover: H)", "what_changes": "the reaction", "here": "AlCH₃(g) → AlCH₃*"}, {"series": "adsorption of a growth species, as the face changes (reaction: AlCH₃(g) → AlCH₃*; crystal: GaN; cover: H)", "what_changes": "the face", "here": "(0001)-2×2 with N adatoms"}, {"series": "adsorption of a growth species, as the crystal changes (reaction: AlCH₃(g) → AlCH₃*; face: (0001)-2×2 with N adatoms; cover: H)", "what_changes": "the crystal", "here": "GaN"}], "method": {"slab": "The slab has 8 atomic layers, and was built at the bulk's r²SCAN+rVV10 lattice constants. Its lowest two layers are held, as is the underside's ending of H on three dangling bonds in four and BF₃ on the fourth. The top's reconstruction and cover were chosen, and weren't tested against others. For this record DFT relaxed all but the 45 held atoms of the slab's 126 (Ga₄₈B₃N₅₁H₁₅F₉), in a periodic cell of 11.01 by 11.01 Å at 120° (1.05 nm²) that is 27.5 Å high.", "dft": "Plane-wave PAW DFT in our DFT code, with a cutoff of 570 eV (around which the plane waves fade out), a 2×2 mesh of k-points shifted from Γ by 0.5 and 0.5 of a step, Gaussian smearing of 0.02 eV and a dipole correction. Each gas is one molecule in a box, at the same cutoff. Structures were converged on r²SCAN+rVV10's own forces, to 0.03 eV/Å unless a doubt says otherwise, by our optimiser, in which a learned potential only chooses the next point. Each energy is then a single point with a search for lower electronic states, magnetic ones included. The values in HSE06-D3(BJ), rev-vdW-DF2, RPBE and ωB97M-V are such single points on r²SCAN+rVV10's structures, and not those methods' own minima or saddles. RPBE has no dispersion term, so can put a state that dispersion binds, as it does a large adsorbed molecule, far too high.", "search": "Where a state's sites or forms were searched, that was done with the potential PET-MAD (PET-MAD-S 1.6, learned from r²SCAN without spin), with D3(BJ) added. DFT relaxed the lowest few, and its lowest is given, passing over any that were seen to have split or swapped atoms. A lower form may exist."}, "known_errors": ["This sort of step hasn't been checked against measurements. Where 17 of our saddles' energies from the gas were set against experiments, mostly for small molecules on silicon and metals, r²SCAN+rVV10 was off by 0.38 eV on average (70% of their mean size), and too low in 16. On the same structures the error was 0.30 eV (55%) in rev-vdW-DF2, 0.28 eV (51%) in RPBE.", "On our structures, mostly of non-metals, VASP's single points repeated 133 of r²SCAN+rVV10's barriers to 0.008 eV on average (1% of their mean size), and 159 reaction energies to 0.012 eV (1%). A finer k-mesh moved such values by under 0.01 eV on average (under 1%), and by 0.17 eV at most.", "Energies are electronic ones, extrapolated to no smearing, with no zero-point, thermal or entropy terms and no spin–orbit coupling. They hold for this slab and coverage, and the slab's size wasn't varied for this case."], "doubts": ["Some of these results are doubtful; see the notes after them."], "values": [{"quantity": "adsorption energy", "definition": "The energy with the molecule in the lowest place that was found, less that of the surface and the molecule apart, so it's negative where it binds. No path from the gas was calculated. Forms in which it takes a covering atom from the surface, which can lie lower, were passed over.", "eV": {"r²SCAN+rVV10": -3.39, "HSE06-D3(BJ)": -3.44, "rev-vdW-DF2": -2.91, "RPBE": -2.52, "ωB97M-V": -3.18}, "agreement": "The slab's 4 methods with dispersion agree on the sign, and span 0.53 eV, or 16% of r²SCAN+rVV10's value. RPBE, without dispersion, has the same sign as r²SCAN+rVV10."}], "states": {"about": "All of these are r²SCAN+rVV10's, unless a key names another method. An atom's number is its place in the cell, and a bonded neighbour is any atom within about 1.3 times the sum of the covalent radii, which at a saddle can be a mere contact. A slab's gap and edges are those of the whole thin slab at its k-points, surface states and underside included, so they aren't the material's own. Those points omit Γ, so they can overstate even the slab's gap, and serve only to compare states. Where a molecule has no bound empty level, its LUMO is a state of its box. The dipole is the whole cell's, and is positive where its positive end is on top.", "each": [{"state": "the surface", "formula": "Ga₄₈B₃N₅₁H₁₅F₉", "forms_relaxed_by_dft": 1, "gap_eV": {"r²SCAN+rVV10": 2.74, "HSE06-D3(BJ)": 3.58}, "band_edges_from_the_vacuum_eV": {"r²SCAN+rVV10": {"highest_filled": -5.55, "lowest_empty": -2.81}, "HSE06-D3(BJ)": {"highest_filled": -6.02, "lowest_empty": -2.44}}, "dipole_e_Å": 1.58}, {"state": "AlCH₃ in the gas", "formula": "AlCH₃", "bonded_neighbours_Å": {"Al1": "C2 1.98", "C2": "H4 1.10, H3 1.10, H5 1.10, Al1 1.98"}, "bader_charges_e": {"Al1": 0.81, "C2": -0.78}, "homo_lumo_gap_eV": {"r²SCAN+rVV10": 2.89, "HSE06-D3(BJ)": 3.46}}, {"state": "AlCH₃ on the surface", "formula": "AlGa₄₈B₃CH₁₈N₅₁F₉", "forms_relaxed_by_dft": 5, "bonded_neighbours_Å": {"Al127": "N119 1.80, C128 1.95, Ga6 2.51", "C128": "H129 1.09, H130 1.09, H131 1.09, Al127 1.95"}, "bader_charges_e": {"Al127": 2.23, "C128": -0.74}, "gap_eV": {"r²SCAN+rVV10": 1.9, "HSE06-D3(BJ)": 2.58}, "band_edges_from_the_vacuum_eV": {"r²SCAN+rVV10": {"highest_filled": -4.98, "lowest_empty": -3.08}, "HSE06-D3(BJ)": {"highest_filled": -5.32, "lowest_empty": -2.74}}, "dipole_e_Å": 1.33, "positions_Å": "Ga6 3.73 3.18 16.68; N119 3.73 6.00 18.35; Al127 4.38 4.38 18.79; C128 4.90 3.86 20.60; H129 5.53 2.96 20.61; H130 5.46 4.65 21.11; H131 4.02 3.64 21.22"}]}, "notes_on_the_results": {"doubts": ["As DFT relaxed the state “AlCH₃ on the surface”, Ga6–N119 parted.", "With the molecule on it, the slab's own Ga7–N119 parted, so the adsorption energy includes that opening."]}, "run_times": ["relaxations with the learned potential PET-MAD and D3(BJ) (131 atoms): 236 s on 8 vCPUs (Intel Xeon).", "r²SCAN+rVV10 relaxation in our DFT code, with the learned potential PET-MAD choosing the steps, 6 runs (126 to 131 atoms): 107 to 731 s each on 16 vCPUs (AMD EPYC, AMD EPYC 9755, Intel Xeon).", "r²SCAN+rVV10 single point in our DFT code, with a search for lower electronic states, 6 runs (126 to 131 atoms): 133 to 482 s each on 16 vCPUs (AMD EPYC, Intel Xeon).", "rev-vdW-DF2 single point in our DFT code, with a search for lower electronic states, 2 runs (126 to 131 atoms): 105 to 171 s each on 16 vCPUs (AMD EPYC, Intel Xeon).", "RPBE single point in our DFT code, with a search for lower electronic states, 2 runs (126 to 131 atoms): 219 to 302 s each on 16 vCPUs (Intel Xeon).", "HSE06-D3(BJ) single point in our DFT code, with a search for lower electronic states (126 atoms): 24 s on one H200.", "ωB97M-V single point in our DFT code, with a search for lower electronic states (126 atoms): 58 s on one H200.", "r²SCAN+rVV10 relaxation of a molecule in our DFT code, with the learned potential PET-MAD choosing the steps (5 atoms): 22 s on 8 vCPUs (AMD EPYC).", "r²SCAN+rVV10 single point of a molecule in our DFT code, with a search for lower electronic states (5 atoms): 33 s on 8 vCPUs (AMD EPYC).", "rev-vdW-DF2 single point of a molecule in our DFT code, with a search for lower electronic states (5 atoms): 14 s on 8 vCPUs (AMD EPYC).", "RPBE single point of a molecule in our DFT code, with a search for lower electronic states (5 atoms): 26 s on 8 vCPUs (Intel Xeon).", "HSE06-D3(BJ) single point of a molecule in our DFT code, with a search for lower electronic states (5 atoms): 14 s on 8 vCPUs (AMD EPYC).", "ωB97M-V single point of a molecule in our DFT code, with a search for lower electronic states (5 atoms): 36 s on 8 vCPUs (AMD EPYC).", "HSE06-D3(BJ) single point in our DFT code, with a search for lower electronic states (131 atoms): 1,536 s on 16 vCPUs (AMD EPYC).", "a run of our DFT code that needed more memory (131 atoms): 1,224 s on 16 vCPUs (AMD EPYC).", "ωB97M-V single point in our DFT code, with a search for lower electronic states (131 atoms): 2,729 s on 32 vCPUs (Intel Xeon)."]}